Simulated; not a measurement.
{"material": "amorphous SiO₂/largely crystalline HfO₂ with an oxide layer of 75% Dy and 25% Zr", "family": "dipole layers between amorphous silica and largely crystalline hafnia", "design": {"dopant": "Dy", "codopant": "Zr", "share": 25}, "added_cations_1e14_per_cm2": {"Dy": 5.44, "Zr": 1.81}, "method": "Learned potentials made this structure. NEP89 quenched the two films, and PET-MAD relaxed them, and then, with every mass set to 25 u, melted the middle of the stack at 5000 K, held it at 3200 K for 4.5 ps, cooled it to 1400 K in 9 ps and then to 100 K, and relaxed it. r²SCAN in our DFT code at 500 eV (PAW, Γ point, dipole correction) then relaxed it for up to 12 steps, towards 0.12 eV/Å. Atoms tagged 0 stayed where the potentials put them, and those tagged 2 moved as one body. The undoped stacks' and crystalline oxides' values were calculated beforehand in our DFT code, with the same PAW files. A threshold shift is the vacuum step of a blank, which is the same stack with a layer of HfO₂, less this stack's. The learned potential is poor for open 4f shells, so it melted Y in place of Dy, and only the DFT relaxation tells the two apart. There Dy is trivalent, with its 4f electrons held in the core, so their levels are left out of the gap.", "check_against_measurements": "This method missed its check: for six elements, differences between mean shifts were 0.32 V off, where 0.25 was allowed and predicting no change gives 0.44. That supports a large change's direction, and not its size. The other quantities are unchecked. Measured with Dy alone, in other stacks: about −0.25 V from a 1 nm cap, of which an unknown share reached the interface (Van Elshocht et al., Journal of Vacuum Science and Technology B 27, 209, 2009). No measured shift was compared for Zr.", "limits": "There is no silicon channel, gate metal or fixed charge, and the layer was put at the interface by hand. The potentials have no explicit long-range electrostatics. PET-MAD's energies favour large dipoles more than r²SCAN's do, so it probably exaggerates differences between layers. The slab's free faces can set its gap. The melt's height is fixed by an assumed volume for each oxide, which the added thickness mostly repeats.", "note": "This is one small glass. Its step scatters from glass to glass by 0.6 to 1.2 V, depending on the layer, so only the mean of many is a prediction. A state's shares are as our DFT code divides it among the atoms, and another division would give other shares.", "caution": "Some of these results are doubtful; see the notes after them.", "zero_of_the_shifts": "The blank only adds HfO₂ to HfO₂, which should shift nothing, yet its vacuum step lies 0.26 ± 0.05 V from that of the stack with no layer, for an unknown cause. So the zero of these shifts is unsure by about that much, and those from the blank were mostly more negative than the measured ones.", "threshold_shift_of_all_cells_V": {"mean": -0.361, "standard_error": 0.074, "cells": 127, "mean_from_the_stack_with_no_layer": -0.1}, "r2SCAN": {"vacuum_step_hafnia_less_silica_eV": -1.875, "slab_gap_eV": 3.985, "highest_filled_state_shares": {"O": 0.95, "Si": 0.04, "Hf": 0.0, "Dy": 0.01, "Zr": 0.0}, "lowest_empty_state_shares": {"O": 0.39, "Si": 0.0, "Hf": 0.6, "Dy": 0.0, "Zr": 0.0}, "threshold_shift_V": 0.925, "largest_force_left_eV_per_angstrom": 0.052, "dopants": {"Dy": {"effective_coordination_number": 5.46, "oxygen_bond_angstrom": 2.274, "share_of_its_oxygens_on_Si": 0.52, "share_of_its_oxygens_on_Hf": 0.52}, "Zr": {"effective_coordination_number": 5.27, "oxygen_bond_angstrom": 2.101, "share_of_its_oxygens_on_Si": 0.27, "share_of_its_oxygens_on_Hf": 0.64}}, "Si_O_Si_bridges": 41, "oxygens_on_one_Si": 14, "O_O_bonds": 0}, "structure_from_the_learned_potentials": {"cell_angstrom": [10.5, 10.5, 29.0], "elements": "O O O O Si O O Si O O O Si O O Si O O Si O O O O O O O O O O Si O Si O Si O O Si O Si O O O O Si O Si O O Si O O Si Si Si O O Si O O O O O Si Si O Si Si O Si Si Si O O O O O O O O O O Hf Hf Hf Hf Hf O Hf O O Hf Hf O O O O O O O O Hf O O O Hf Hf O Hf O O Hf Hf O Hf O O Hf O O O O O O Hf O O Hf Hf Hf O O Hf Hf Hf O Hf O O O O O O O O O Dy Zr O O Dy Dy O O Dy Zr O O O O O O Dy O O Dy O", "tags": "010000101011000010001100101101100111011101101010101010001111111000110110212121212221211122121222221122121221111222212111122112112111222211111221111111111111111111111", "positions_angstrom": [[1.927, 1.31, 7.529], [2.297, 0.412, 16.065], [3.949, 4.829, 5.758], [0.362, 1.265, 5.408], [1.901, 1.433, 5.896], [4.692, 8.739, 5.274], [1.631, 4.387, 11.385], [2.369, 4.428, 5.888], [9.698, 3.358, 11.408], [0.579, 6.617, 7.332], [0.96, 9.291, 12.076], [2.877, 5.171, 12.036], [9.398, 4.539, 7.109], [5.057, 4.369, 7.959], [8.849, 8.543, 5.954], [2.846, 0.21, 5.382], [6.292, 3.105, 13.088], [0.757, 1.27, 8.646], [10.086, 7.746, 5.232], [2.122, 8.178, 5.753], [7.399, 9.318, 12.243], [8.169, 5.632, 12.212], [7.41, 8.107, 5.321], [7.438, 3.297, 8.334], [5.206, 2.552, 9.675], [5.612, 6.641, 6.568], [4.814, 7.879, 9.37], [4.218, 8.324, 12.024], [5.364, 5.053, 6.528], [2.487, 6.301, 13.11], [4.762, 2.718, 13.011], [6.166, 9.104, 7.392], [8.04, 3.655, 6.857], [4.219, 2.222, 14.54], [0.058, 5.018, 9.428], [8.718, 8.105, 9.126], [9.86, 1.13, 7.841], [8.639, 1.666, 15.218], [4.568, 1.448, 11.932], [0.864, 2.566, 9.569], [2.357, 2.89, 5.334], [7.744, 9.338, 9.584], [7.341, 5.967, 10.916], [6.804, 4.389, 6.047], [0.4, 3.818, 10.503], [1.598, 4.3, 7.344], [6.968, 1.036, 10.849], [5.981, 8.136, 6.084], [9.417, 10.465, 11.242], [1.528, 5.65, 5.133], [5.375, 1.208, 10.525], [9.491, 1.085, 6.254], [6.067, 3.757, 9.069], [8.904, 10.156, 5.802], [3.611, 9.394, 7.58], [0.962, 7.053, 5.814], [5.977, 6.806, 15.058], [10.131, 8.318, 9.906], [8.048, 6.735, 9.658], [1.037, 10.489, 9.604], [6.511, 4.739, 10.26], [7.824, 10.189, 10.952], [4.606, 7.281, 10.855], [8.875, 8.168, 7.528], [4.966, 9.235, 8.471], [0.256, 5.11, 7.847], [3.71, 5.943, 10.826], [0.979, 1.235, 16.506], [3.306, 9.262, 5.98], [0.242, 9.613, 10.68], [4.985, 10.454, 9.564], [8.444, 2.309, 6.034], [2.556, 6.581, 23.805], [2.585, 0.133, 20.104], [2.552, 1.332, 23.808], [4.704, 9.3, 14.32], [6.053, 9.022, 23.863], [6.006, 2.664, 19.83], [4.301, 1.372, 21.853], [0.706, 0.599, 18.043], [9.554, 5.21, 22.333], [4.304, 2.625, 23.437], [0.805, 7.874, 23.435], [0.94, 1.699, 19.814], [7.802, 7.874, 23.435], [7.257, 1.056, 15.762], [0.627, 6.596, 19.632], [7.698, 3.0, 17.994], [7.803, 1.374, 21.853], [0.804, 2.624, 23.436], [9.48, 9.413, 18.638], [2.554, 9.022, 23.867], [7.772, 0.146, 18.475], [0.805, 4.096, 22.047], [0.8, 1.373, 21.851], [2.554, 3.773, 23.865], [9.552, 6.578, 23.805], [7.801, 6.624, 21.85], [0.528, 5.803, 17.785], [0.432, 7.434, 16.325], [6.052, 6.581, 23.805], [9.554, 3.77, 23.858], [5.857, 0.132, 20.275], [2.556, 10.46, 22.338], [7.706, 7.555, 16.233], [6.053, 1.332, 23.808], [6.054, 5.21, 22.334], [9.253, 6.278, 15.91], [9.508, 7.945, 20.0], [7.818, 6.69, 19.745], [4.289, 1.522, 19.711], [7.803, 9.347, 22.047], [6.054, 10.461, 22.338], [9.554, 9.018, 23.859], [6.054, 3.772, 23.862], [8.002, 1.762, 19.621], [4.302, 6.622, 21.848], [9.486, 8.784, 16.667], [7.764, 8.622, 14.567], [4.579, 0.313, 18.012], [9.662, 0.292, 20.207], [4.303, 4.095, 22.048], [4.303, 7.872, 23.435], [6.082, 7.852, 20.082], [2.592, 7.91, 16.122], [7.804, 2.625, 23.436], [6.043, 9.345, 18.717], [6.093, 4.104, 18.398], [4.304, 9.345, 22.049], [9.503, 5.435, 20.154], [3.325, 3.363, 16.0], [4.409, 6.63, 19.76], [9.555, 10.46, 22.336], [0.808, 9.346, 22.049], [2.554, 5.21, 22.335], [7.803, 4.097, 22.046], [7.768, 8.161, 18.274], [2.637, 2.686, 19.588], [1.382, 2.824, 16.505], [6.111, 6.94, 11.501], [4.058, 8.151, 18.524], [9.554, 1.328, 23.808], [0.803, 6.621, 21.851], [2.522, 5.919, 20.115], [9.466, 9.645, 13.547], [6.057, 8.188, 13.424], [7.562, 5.611, 17.95], [9.822, 2.748, 19.322], [2.462, 8.377, 13.529], [2.59, 9.641, 17.938], [3.8, 3.983, 12.679], [0.882, 8.307, 18.358], [5.272, 0.384, 15.773], [4.363, 6.975, 16.402], [8.815, 1.278, 13.65], [0.475, 8.311, 14.519], [5.837, 8.742, 16.736], [3.501, 5.228, 15.717], [10.042, 0.95, 15.81], [4.803, 5.738, 17.965], [9.362, 4.345, 17.286], [8.835, 3.288, 15.333], [6.074, 5.314, 20.172], [8.362, 3.591, 13.007], [4.651, 3.005, 17.386]]}, "structure_after_r2SCAN": {"cell_angstrom": [10.5, 10.5, 29.0], "elements": "O O O O Si O O Si O O O Si O O Si O O Si O O O O O O O O O O Si O Si O Si O O Si O Si O O O O Si O Si O O Si O O Si Si Si O O Si O O O O O Si Si O Si Si O Si Si Si O O O O O O O O O O Hf Hf Hf Hf Hf O Hf O O Hf Hf O O O O O O O O Hf O O O Hf Hf O Hf O O Hf Hf O Hf O O Hf O O O O O O Hf O O Hf Hf Hf O O Hf Hf Hf O Hf O O O O O O O O O Dy Zr O O Dy Dy O O Dy Zr O O O O O O Dy O O Dy O", "tags": "010000101011000010001100101101100111011101101010101010001111111000110110212121212221211122121222221122121221111222212111122112112111222211111221111111111111111111111", "positions_angstrom": [[1.927, 1.31, 7.529], [2.254, 0.177, 15.792], [3.949, 4.829, 5.758], [0.362, 1.265, 5.408], [1.901, 1.433, 5.896], [4.692, 8.739, 5.274], [1.603, 4.36, 11.411], [2.369, 4.428, 5.888], [9.666, 3.354, 11.364], [0.579, 6.617, 7.332], [0.975, 9.255, 12.026], [2.902, 5.108, 11.99], [9.398, 4.539, 7.109], [5.057, 4.369, 7.959], [8.849, 8.543, 5.954], [2.846, 0.21, 5.382], [6.289, 3.085, 13.11], [0.757, 1.27, 8.646], [10.086, 7.746, 5.232], [2.122, 8.178, 5.753], [7.304, 9.334, 12.205], [8.132, 5.644, 12.193], [7.41, 8.107, 5.321], [7.438, 3.297, 8.334], [5.188, 2.504, 9.622], [5.612, 6.641, 6.568], [4.794, 7.822, 9.277], [4.17, 8.25, 11.894], [5.364, 5.053, 6.528], [2.59, 6.234, 13.087], [4.776, 2.659, 12.973], [6.166, 9.104, 7.392], [8.04, 3.655, 6.857], [4.208, 2.097, 14.465], [0.072, 5.02, 9.428], [8.709, 8.059, 9.115], [9.86, 1.13, 7.841], [8.593, 1.477, 14.994], [4.615, 1.391, 11.907], [0.877, 2.556, 9.576], [2.357, 2.89, 5.334], [7.721, 9.267, 9.592], [7.337, 5.913, 10.86], [6.804, 4.389, 6.047], [0.393, 3.809, 10.491], [1.598, 4.3, 7.344], [7.007, 1.044, 10.769], [5.981, 8.136, 6.084], [9.408, 10.378, 11.214], [1.528, 5.65, 5.133], [5.405, 1.184, 10.494], [9.491, 1.085, 6.254], [6.055, 3.721, 9.053], [8.904, 10.156, 5.802], [3.611, 9.394, 7.58], [0.962, 7.053, 5.814], [5.947, 6.57, 14.846], [10.13, 8.26, 9.885], [8.05, 6.662, 9.599], [1.024, 10.466, 9.574], [6.508, 4.653, 10.283], [7.81, 10.17, 10.926], [4.565, 7.21, 10.742], [8.875, 8.168, 7.528], [4.966, 9.235, 8.471], [0.256, 5.11, 7.847], [3.7, 5.851, 10.739], [0.916, 0.96, 16.24], [3.306, 9.262, 5.98], [0.244, 9.565, 10.639], [4.995, 10.403, 9.592], [8.444, 2.309, 6.034], [2.535, 6.327, 23.538], [2.555, -0.114, 19.825], [2.531, 1.078, 23.541], [4.676, 9.107, 14.194], [6.033, 8.767, 23.597], [5.988, 2.424, 19.618], [4.28, 1.117, 21.587], [0.633, 0.313, 17.761], [9.534, 4.956, 22.067], [4.283, 2.37, 23.171], [0.784, 7.619, 23.168], [0.907, 1.42, 19.548], [7.782, 7.62, 23.168], [7.25, 0.823, 15.568], [0.63, 6.342, 19.377], [7.666, 2.738, 17.775], [7.782, 1.12, 21.586], [0.783, 2.369, 23.169], [9.466, 9.139, 18.4], [2.534, 8.767, 23.6], [7.753, -0.116, 18.23], [0.785, 3.841, 21.78], [0.779, 1.118, 21.585], [2.534, 3.518, 23.598], [9.532, 6.324, 23.539], [7.78, 6.369, 21.584], [0.566, 5.529, 17.553], [0.418, 7.168, 16.076], [6.031, 6.326, 23.538], [9.533, 3.515, 23.592], [5.83, -0.102, 20.007], [2.536, 10.206, 22.072], [7.7, 7.264, 16.019], [6.033, 1.077, 23.541], [6.033, 4.956, 22.068], [9.26, 5.995, 15.686], [9.493, 7.682, 19.767], [7.81, 6.436, 19.491], [4.266, 1.302, 19.428], [7.783, 9.092, 21.781], [6.033, 10.206, 22.071], [9.534, 8.764, 23.592], [6.034, 3.518, 23.595], [7.961, 1.49, 19.375], [4.281, 6.367, 21.582], [9.473, 8.503, 16.441], [7.804, 8.326, 14.362], [4.546, 0.068, 17.752], [9.643, 0.029, 19.955], [4.283, 3.84, 21.781], [4.283, 7.618, 23.169], [6.064, 7.598, 19.836], [2.58, 7.719, 15.907], [7.784, 2.37, 23.169], [6.022, 9.083, 18.472], [6.086, 3.858, 18.181], [4.283, 9.09, 21.782], [9.491, 5.172, 19.875], [3.222, 3.132, 15.919], [4.398, 6.386, 19.494], [9.535, 10.205, 22.069], [0.787, 9.092, 21.782], [2.534, 4.955, 22.068], [7.783, 3.842, 21.78], [7.755, 7.908, 18.046], [2.582, 2.428, 19.336], [1.259, 2.558, 16.328], [6.084, 6.891, 11.381], [4.03, 7.908, 18.279], [9.533, 1.073, 23.541], [0.782, 6.366, 21.584], [2.519, 5.656, 19.863], [9.467, 9.53, 13.485], [6.057, 8.035, 13.256], [7.57, 5.358, 17.704], [9.793, 2.482, 19.079], [2.479, 8.329, 13.437], [2.561, 9.392, 17.679], [3.813, 3.899, 12.599], [0.874, 8.046, 18.141], [5.246, 0.187, 15.577], [4.34, 6.745, 16.155], [8.719, 1.191, 13.419], [0.449, 8.082, 14.324], [5.844, 8.501, 16.505], [3.403, 4.974, 15.614], [10.016, 0.646, 15.461], [4.859, 5.528, 17.709], [9.384, 4.082, 17.146], [8.847, 3.069, 15.22], [6.065, 5.062, 19.923], [8.349, 3.582, 12.964], [4.55, 2.77, 17.314]]}, "notes_on_the_results": {"known_limit": "Where our DFT code holds a lanthanide's 4f shell in the core, it uses pslibrary's PAW files with an added f projector. That projector was set by agreement with VASP, so a repeat in VASP isn't wholly independent. "}, "run_times": ["melt and quench of 2 cells with the learned potential PET-MAD, 64 runs (165 atoms): 3,005 to 5,240 s each on 4 vCPUs (AMD EPYC).", "r²SCAN relaxation in our DFT code, 128 runs (165 atoms): 149 to 958 s each on 16 vCPUs (AMD EPYC, Intel Xeon).", "HSE06 single point in our DFT code, 4 runs (165 atoms): 611 to 1,019 s each on 16 vCPUs (AMD EPYC, Intel Xeon)."]}